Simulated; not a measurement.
{"formula": "K4HCl2F", "space_group": "P2/m", "property": "Bader charges", "method": {"name": "r²SCAN+rVV10, with Bader's analysis of the density", "program": "our DFT code", "known_error": "In our tests on over 100 crystals, our DFT code's and VASP's mean charges of an element differed by 0.01 e in the median, and by about 0.3 e at most, in perchlorates, where our DFT code's match a calculation with all the electrons."}, "notes": ["A Bader charge is not an oxidation state: in a salt it's usually smaller, and in an alloy it also counts how the atoms share the space.", "Our own script averages the atoms' charges, and gives any maximum of the density on a bond between two like atoms of a non-metal or metalloid to those atoms.", "The remaining notes are on the crystal's structure and ground state.", "The gap in r²SCAN+rVV10 is typically 20 to 30% too narrow, by our tests."], "values": {"mean_charges_e": {"K": 0.83, "H": -0.77, "Cl": -0.84, "F": -0.88}, "mean_basin_volumes_Å3": {"K": 21.5, "H": 20.7, "Cl": 36.2, "F": 20.5}}, "structure": {"cell": {"a": 7.127, "b": 4.118, "c": 7.194, "beta": 109.26}, "sites": [["K", "2m", 0.2679, 0, 0.7853], ["K", "2n", 0.2464, 0.5, 0.2178], ["H", "1a", 0, 0, 0], ["Cl", "1f", 0, 0.5, 0.5], ["Cl", "1g", 0.5, 0, 0.5], ["F", "1e", 0.5, 0.5, 0]], "relaxed_in": "r²SCAN+rVV10", "starting_structure": "a calculated one from the Alexandria database"}, "ground_state": {"method": "r²SCAN+rVV10", "program": "our DFT code", "energy_above_hull_meV_per_atom": 32, "magnetic_order": "none"}, "run_times": {"this_property": ["Our DFT code, r²SCAN+rVV10 single point with Bader charges (8 atoms, 210 k-points): 20 s on 4 vCPUs (Intel Xeon)."]}}